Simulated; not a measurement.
{"formula": "Cu6Zn2Ga", "space_group": "C2/m", "property": "relaxed structure and formation energy", "method": {"name": "r²SCAN", "program": "dft", "known_error": "On alloys and other crystals with few anions or none in our tests, it missed measured formation enthalpies by 0.05 eV per atom and volumes by 1.5% on average. Its competing phases and elements may have used any of our builds. Put on one zero, their energies agreed within 0.13 meV per atom in nine of ten, but about one magnetic run in fifty ended in another state."}, "notes": ["A learned potential took the relaxation's first steps, and DFT finished it. No distortion of lower symmetry was looked for, except any that an order of spins or orbitals brings, so the crystal may be unstable against one.", "The hull is built from a list of measured and predicted phases of these elements, in the same method. Most of those were relaxed by a learned potential and then loosely by DFT, which in a few left the potential's cell as it was.", "In our tests the cohesive energies of 22 transition metals missed by 0.4 eV per atom on average, and a compound carries its elements' errors in proportion.", "The states at the Fermi level are averaged over about 0.1 eV.", "A label such as Cu1 counts that element's sites, in the structure's order.", "The formation energy is relative to fcc Cu, hcp Zn and α-Ga."], "values": {"formation_energy_eV_per_atom": -0.072, "energy_above_hull_meV_per_atom": 29, "cohesive_energy_eV_per_atom": 3.31, "band_gap_eV": 0.0, "states_at_fermi_level_per_eV_per_atom": 0.26, "unenhanced_sommerfeld_coefficient_mJ_per_K2_per_mol_of_atoms": 0.62, "density_g_per_cm3": 8.77, "volume_Å3_per_atom": 12.24, "magnetic_order": "none", "dimensions_of_bonding": 3, "is_polar": false, "nearest_neighbours_Å": {"Cu–Zn": 2.48, "Cu–Ga": 2.55}, "neighbours": {"Cu1": "3 Zn (1 at 2.51 and 2 at 2.56 Å), 8 Cu at 2.53 to 2.65 Å and 1 Ga at 2.58 Å [cuboctahedron]", "Cu2": "3 Ga (1 at 2.55 and 2 at 2.57 Å), 5 Cu (1 at 2.56, 2 at 2.64 and 2 at 2.65 Å) and 4 Zn (2 at 2.59, 1 at 2.60 and 1 at 2.64 Å) [cuboctahedron]", "Cu3": "3 Zn (1 at 2.48 and 2 at 2.58 Å) and 9 Cu at 2.50 to 2.61 Å [cuboctahedron]", "Zn": "10 Cu at 2.48 to 2.64 Å and 2 Ga at 2.70 Å [cuboctahedron]", "Ga": "8 Cu (2 at 2.55, 4 at 2.57 and 2 at 2.58 Å) and 4 Zn at 2.70 Å [cuboctahedron]"}, "shortest_distances_of_other_pairs_Å": {"Zn–Zn": 3.75, "Ga–Ga": 3.75}, "lowest_mixture_of_other_formulas": [{"formula": "Cu6ZnGa", "space_group": "P-6m2", "share_of_atoms": 0.655, "formation_energy_eV_per_atom": -0.092, "structure_is_from": "OQMD"}, {"formula": "Cu5Zn8", "space_group": "I-43m", "share_of_atoms": 0.228, "formation_energy_eV_per_atom": -0.126, "structure_is_from": "the Materials Project"}, {"formula": "Cu3Ga", "space_group": "P6_3/mmc", "share_of_atoms": 0.117, "formation_energy_eV_per_atom": -0.105, "structure_is_from": "the Materials Project"}], "energy_above_that_mixture_meV_per_atom": 29}, "structure": {"cell": {"a": 7.947, "b": 3.754, "c": 7.681, "beta": 105.92}, "sites": [["Cu", "4i", 0.002, 0, 0.3362], ["Cu", "4i", 0.3339, 0, 0.1113], ["Cu", "4i", 0.3368, 0, 0.4451], ["Zn", "4i", 0.3265, 0, 0.7652], ["Ga", "2a", 0, 0, 0]], "relaxed_in": "r²SCAN", "before_relaxation": {"source": "a calculated one from the Alexandria database", "space_group": "C2/m", "cell": {"a": 8.159, "b": 3.793, "c": 7.816, "beta": 107.67}, "sites": [["Cu", "4i", 0.0018, 0, 0.336], ["Cu", "4i", 0.3333, 0, 0.111], ["Cu", "4i", 0.3372, 0, 0.4453], ["Zn", "4i", 0.3257, 0, 0.7647], ["Ga", "2a", 0, 0, 0]]}}, "notes_on_the_results": {"notes": ["Another structure of this formula, one from Alexandria in space group P4_2/mnm, lies 3 meV per atom below the crystal, which counts as a tie, and has nearly the same volume.", "No lower state came from starting with parallel spins."]}, "run_times": {"relaxation_and_ground_state": ["The learned potential PET-MAD, first guess at the structure, which DFT may not use (9 atoms): 13 s on 4 vCPUs (AMD EPYC).", "r²SCAN single point, 4 runs (9 atoms): from 14 s (80 k-points, spin-polarised) to 30 s (300 k-points, spin-polarised, light settings) on 4 vCPUs (AMD EPYC), summing to 83 s.", "r²SCAN single point (9 atoms, 800 k-points): 11 s on 16 vCPUs (AMD EPYC).", "r²SCAN relaxation (9 atoms, 320 k-points, 7 steps): 14 s on 16 vCPUs (AMD EPYC).", "r²SCAN single point with band energies (9 atoms, 450 k-points, bands at 546 k-points): 17 s on 16 vCPUs (AMD EPYC).", "Together these used 18 vCPU-minutes."]}}